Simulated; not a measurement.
{"formula": "Cs2MnSnBr6", "space_group": "Fm-3m", "property": "Bader charges", "method": {"name": "r²SCAN+U+rVV10 (U = 1.7 eV on Mn), with Bader's analysis of the density", "program": "our DFT code", "known_error": "In our tests on over 100 crystals, our DFT code's and VASP's mean charges of an element differed by 0.01 e in the median, and by about 0.3 e at most, in perchlorates, where our DFT code's match a calculation with all the electrons."}, "notes": ["A Bader charge is not an oxidation state: in a salt it's usually smaller, and in an alloy it also counts how the atoms share the space.", "Our own script averages the atoms' charges, and gives any maximum of the density on a bond between two like atoms of a non-metal or metalloid to those atoms.", "The values leave out spin–orbit coupling.", "The remaining notes are on the crystal's structure and ground state.", "In our tests on five chlorides and bromides, the gap in r²SCAN with a U was up to 1.5 eV too narrow.", "r²SCAN+U+rVV10 can choose the wrong magnetic order, or give one to a crystal that really has none."], "values": {"mean_charges_e": {"Cs": 0.87, "Mn": 1.35, "Sn": 1.22, "Br": -0.72}, "mean_basin_volumes_Å3": {"Cs": 40.3, "Mn": 12.1, "Sn": 21.9, "Br": 38.6}}, "structure": {"cell": {"a": 11.146}, "sites": [["Cs", "8c", 0.25, 0.25, 0.25], ["Mn", "4a", 0, 0, 0], ["Sn", "4b", 0.5, 0.5, 0.5], ["Br", "24e", 0.2394, 0, 0]], "relaxed_in": "r²SCAN+U+rVV10 (U = 1.7 eV on Mn)", "starting_structure": "a calculated one from the Alexandria database"}, "ground_state": {"method": "r²SCAN+U+rVV10", "program": "our DFT code", "energy_above_hull_meV_per_atom": 17, "magnetic_order": "antiferromagnetic"}, "run_times": {"this_property": ["Our DFT code, r²SCAN+U+rVV10 single point with Bader charges (20 atoms, 64 k-points, spin-polarised): 81 s on 16 vCPUs (Intel Xeon)."]}}